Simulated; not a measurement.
{"formula": "CaLaPtAu", "space_group": "Amm2", "property": "Mössbauer parameters", "of": {"nucleus": "197Au"}, "method": {"name": "r²SCAN", "program": "dft", "known_error": "Those of linear gold(I) were 11 to 38% too small, and those of square-planar gold(III) up to 1.9 mm/s off, most of all where the measured one is near zero."}, "notes": ["Spin–orbit coupling is left out, which can move the gradients at and beside Pt and Au. In our tests it moved some heavy elements' by next to nothing, and Bi's in Bi₂Se₃ by over half.", "The line was fitted to shifts from −1.47 to +2.45 mm/s, so one outside that range may be further off."], "values": {"sites": {"Au": {"isomer_shift_mm_per_s": null, "quadrupole_splitting_mm_per_s": -0.96, "Vzz_1e21_V_per_m2": -8.55, "asymmetry": 0.57, "Vzz_axis": "along a"}}}, "structure": {"cell": {"a": 4.425, "b": 4.024, "c": 11.338}, "sites": [["Ca", "2a", 0, 0, 0], ["La", "2b", 0.5, 0, 0.2756], ["Pt", "2a", 0, 0, 0.7295], ["Au", "2b", 0.5, 0, 0.5559]], "relaxed_in": "r²SCAN", "starting_structure": "a calculated one from the Alexandria database"}, "ground_state": {"method": "r²SCAN", "program": "dft", "energy_above_hull_meV_per_atom": 28, "magnetic_order": "none"}, "notes_on_the_results": {"notes": ["The parameters are for atoms at rest. Velocities are for the γ ray of 77.3 keV. The splitting has the sign of eQVzz, for the ground level's tabulated quadrupole moment Q of +547 mb (Stone, IAEA, INDC(NDS)-0833, 2021).", "At Au the isomer shift comes out as +7.06 mm/s.", "By Löwdin's projections in the DFT code, Au's d orbitals hold 9.65 electrons, and dxy + dx²−y² − (dxz + dyz)/2 − dz² is −0.02, with z along the axis of Vzz. These counts move charge from anions to cations, so they compare only between sites with like neighbours, and to about 0.03 electron. A positive imbalance makes Vzz more positive, but uneven p orbitals, which aren't counted, often outweigh it.", "The isomer shift is against a source in Pt, from the density at the nucleus by a straight line that is fitted to the measured shifts of 12 sites. It misses those by nearly a fifth of their range, so the shift isn't given as a value."]}, "run_times": {"this_property": ["r²SCAN single point with electric field gradients (4 atoms, 10,164 k-points): 95 s on 16 vCPUs (Intel Xeon).", "r²SCAN single point with electric field gradients on a coarser k-mesh as a check (4 atoms, 3,900 k-points): 2.5 min on 4 vCPUs (Intel Xeon).", "r²SCAN single point (4 atoms, 2,112 k-points): 61 s on 4 vCPUs (AMD EPYC).", "Together these used 40 vCPU-minutes."]}}